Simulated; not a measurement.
{"formula": "RbLaO2", "space_group": "R-3m", "property": "relaxed structure and formation energy", "method": {"name": "r²SCAN", "program": "dft", "known_error": "On oxides and halides in our tests, it missed measured formation enthalpies by 0.07 eV per atom and volumes by 1% on average. Its competing phases and elements may have used any of our builds. Put on one zero, their energies agreed within 0.13 meV per atom in nine of ten, but about one magnetic run in fifty ended in another state."}, "notes": ["The hull is built from a list of measured and predicted phases of these elements, in the same method. Most of those were relaxed by a learned potential and then loosely by DFT, which in a few left the potential's cell as it was.", "The formation energy is relative to bcc Rb, double hcp La and O₂ molecules.", "The gap in r²SCAN is typically 20 to 30% too narrow, by our tests."], "caution": "Some of these results are doubtful; see the notes after them.", "structure": {"cell": {"a": 3.738, "c": 19.607}, "sites": [["Rb", "3a", 0, 0, 0], ["La", "3b", 0, 0, 0.5], ["O", "6c", 0, 0, 0.2275]], "relaxed_in": "r²SCAN", "before_relaxation": {"source": "a measured one from the Crystallography Open Database", "space_group": "R-3m", "cell": {"a": 3.739, "c": 19.64}, "sites": [["Rb", "3a", 0, 0, 0], ["La", "3b", 0, 0, 0.5], ["O", "6c", 0, 0, 0.22]]}}, "values": {"formation_energy_eV_per_atom": -2.827, "energy_above_hull_meV_per_atom": 0, "cohesive_energy_eV_per_atom": 5.42, "band_gap_eV": 3.87, "gap_is_direct": true, "least_direct_gap_eV": 3.87, "density_g_per_cm3": 5.38, "volume_Å3_per_atom": 19.77, "magnetic_order": "none", "dimensions_of_bonding": 3, "is_polar": false, "nearest_neighbours_Å": {"La–O": 2.47, "Rb–O": 2.99}, "neighbours": {"Rb": "6 O at 2.99 Å [RbO₆ octahedron, angles 77 to 103°]", "La": "6 O at 2.47 Å [LaO₆ octahedron, angles 81 to 99°]", "O": "3 La at 2.47 Å and 3 Rb at 2.99 Å"}, "shortest_distances_of_other_pairs_Å": {"Rb–Rb": 3.74, "La–La": 3.74, "Rb–La": 3.92}, "lowest_mixture_of_other_formulas": [{"formula": "Rb3LaO3", "space_group": "Imma", "share_of_atoms": 0.583, "formation_energy_eV_per_atom": -2.041, "structure_is_from": "Alexandria"}, {"formula": "La2O3", "space_group": "P-3m1", "share_of_atoms": 0.417, "formation_energy_eV_per_atom": -3.683, "structure_is_from": "the Materials Project"}], "energy_above_that_mixture_meV_per_atom": -102}, "measured": ["Measured at an unlisted temperature: a = 3.739 Å and c = 19.640 Å (Brunn and Hoppe, Zeitschrift für anorganische und allgemeine Chemie 417, 213, 1975; COD 1534328). The relaxed volume is 0.2% smaller. In the measured cell, the relaxed fractional coordinates put every atom within 0.15 Å of its measured place. One Rb atom's 6 nearest O in the measured crystal lie at a mean of 3.10 Å, and in the relaxed one the same atoms lie at a mean of 2.99 Å. Either the calculation or the measurement may be at fault, since published coordinates are often much less sure than the cell.", "Measured: volume 19.82 Å³/atom (diffraction)."], "notes_on_the_results": {"notes": ["DFT reaches this structure both by itself and after a learned potential has taken the relaxation's first steps. No distortion of lower symmetry was looked for, except any that an order of spins or orbitals brings, so the crystal may be unstable against one.", "Through its 6 O, La shares edges with 6 La. That count leaves out Rb.", "Another structure of this formula, one built by analogy with a form of CsLaO₂, in space group P6_3/mmc, lies 2 meV per atom above the crystal, which counts as a tie, and has nearly the same volume.", "The relaxed crystal is itself among the listed phases, one from the Materials Project, and the Materials Project or the COD lists a sample in its space group.", "No moments survive from a start with parallel spins.", "The band gap is direct, at the zone-boundary point k = (0, 0.5, 1). Here k is in the reciprocal axes of the conventional cell."]}, "run_times": {"relaxation_and_ground_state": ["r²SCAN single point, 3 runs (4 atoms): from 4 s to 5 s (both of those: 108 k-points, spin-polarised) on 4 vCPUs (AMD EPYC), summing to 13 s.", "r²SCAN relaxation, 2 runs (4 atoms): 5 s (108 k-points, 5 steps) and 5 s (81 k-points, 4 steps) on 4 vCPUs (AMD EPYC).", "r²SCAN single point with band energies, 2 runs (4 atoms, 108 k-points): 3 s (bands at 20 k-points) and 5 s (bands at 98 k-points) on 4 vCPUs (AMD EPYC).", "Together these used 2.1 vCPU-minutes."]}}